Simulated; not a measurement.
{"formula": "Pd3P2S8", "space_group": "P-3m1", "property": "point defect", "of": {"defect": "interstitial H"}, "method": {"name": "HSE06 supercell at one k-point, with the atoms held where r²SCAN+rVV10 left them after a search in PBEsol, and corrected for its size", "program": "VASP 6.6.1, with our DFT code for the band gap and the permittivities, and pydefect 0.10.1 for the correction", "known_error": "Hydrogen's levels were 0.09 eV from measured ones on average in eight semiconductors."}, "notes": ["Charges from +1 to −1 were calculated, in a supercell of 52 atoms whose images lie 10.0 Å apart. There, at one mean-value k-point, away from Γ, VASP relaxed 13 defect structures with PBEsol, and then, with r²SCAN+rVV10, the best at each charge that the defect held. A relaxation stops, often at its first step in the second functional, once it is predicted to gain under 4 meV more in the first or 8 meV in the second, and that gain is counted. One that runs out of steps may have up to 50 meV left. The size correction (after Kumagai and Oba) uses a static permittivity of 6.9 to 8.1 by axis.", "Only its likeliest places were calculated, so a lower one may have been missed. Only the nearest neighbours are listed, so longer bonds may be left out.", "The remaining notes are on the crystal's structure and ground state.", "The gap in r²SCAN+rVV10 is typically 20 to 30% too narrow, by our tests."], "caution": "Some of these results are doubtful; see the notes after them.", "values": {"host_band_gap_eV": 2.6, "stable_charges": [1, 0, -1], "transition_levels": [{"charges": "+1/0", "above_valence_band_eV": 1.94, "below_conduction_band_eV": 0.66}, {"charges": "0/-1", "above_valence_band_eV": 2.02, "below_conduction_band_eV": 0.57}]}, "structure": {"cell": {"a": 6.882, "c": 7.242}, "sites": [["Pd", "3e", 0.5, 0, 0], ["P", "2d", "1/3", "2/3", 0.3333], ["S", "2d", "1/3", "2/3", 0.5972], ["S", "6i", 0.1794, 0.8206, 0.1872]], "relaxed_in": "r²SCAN+rVV10", "starting_structure": "a measured one from the Crystallography Open Database"}, "ground_state": {"method": "r²SCAN+rVV10", "program": "our DFT code", "energy_above_hull_meV_per_atom": 0, "magnetic_order": "none"}, "notes_on_the_results": {"notes": ["VASP then ran HSE06 on four of the defect's structures and on the perfect cell, with the atoms held. Those are the states that were stable in r²SCAN or might become so, and the hybrid hasn't tested any other charge. The valence-band top is the perfect cell's highest level, moved by r²SCAN's step from its k-point to the true top, and the gap of 2.6 eV is HSE06's by our DFT code.", "As the Fermi level rises through the gap, the defect's charge goes from +1 to 0, then −1. (+1/0) lies 1.94 eV above the valence-band top and 0.66 eV below the conduction-band bottom. (0/−1) lies 2.02 eV above the valence-band top and 0.57 eV below the conduction-band bottom.", "Counting from the valence-band top, the study from r²SCAN+rVV10's energies, in the same gap, has (+1/−1) at 1.79 eV.", "At a charge of +1, it has 1 S at 1.36 Å. At a charge of 0, with one unpaired electron and 66% of the atoms' spin on one Pd, it has 1 S at 1.36 Å. At a charge of −1, it has 1 P at 1.40 Å.", "The charge 0 is stable by only 0.04 eV, which is within this method's error, so it may not be stable at all. In such a compound of Pd, HSE06's gap may be too wide as well as too narrow, and the levels' depths err with it."]}, "run_times": {"this_property": ["Our DFT code, r²SCAN single point, 2 runs (13 atoms): 10 s (48 k-points) and 12 s (144 k-points) on 4 vCPUs (AMD EPYC).", "Our DFT code, r²SCAN single point with band energies, 3 runs (13 atoms): from 9 s (48 k-points, bands at 19 k-points) to 13 s (48 k-points, bands at 40 k-points) on 4 vCPUs (AMD EPYC), summing to 33 s.", "Our DFT code, HSE06 single point (13 atoms, 48 k-points): 34 s on 16 vCPUs (AMD EPYC).", "Our DFT code, r²SCAN DFPT Γ-point phonons, permittivity and Born charges with their ground state (13 atoms, 4×4×4 k-mesh, further k-points of its own for the field's response): 40 s on 16 vCPUs (AMD EPYC).", "pydefect, finite-size charge corrections, 22 runs: 2 to 3 s each on 4 vCPUs, summing to 45 s.", "Its runs, timed or not, include those on the perfect crystal, and the semilocal search for the defect's structures."]}}